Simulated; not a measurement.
{"material": "amorphous Hf₀.₇Al₀.₃O₁.₃₅N₀.₃₄ on InP", "family": "amorphous insulators on silicon, germanium and other cubic channels", "design": {"channel": "InP", "host": "Hf", "guest": "Al", "share": 0.3, "nitrogen": 0.2}, "what": "one periodic stack of amorphous Hf₀.₇Al₀.₃O₁.₃₅N₀.₃₄ and InP(001), with two interfaces", "formula": "Al17Hf39In48N21O84P40", "method": "A stack is periodic, with two abrupt interfaces on InP(001), and has no native oxide, interlayer, hydrogen or fixed charge. Both of the channel's faces end in In. The insulator has just enough extra anions to take the electrons of the faces' cut bonds. The insulator was melted and quenched between the faces by the learned potential PET-MAD, with every mass set to 25 u, under restraints that keep the channel whole, its back bonds free of anions, the anions apart and the film unpolarised. Then r²SCAN relaxed it for up to about eight steps at one k-point, with the channel's inner planes held, and lined up the two sides by the potentials at their atoms. The insulator's edges are medians over 6 cells of the glass alone, which PET-MAD quenched and r²SCAN relaxed. They are from PBE0 with 1/ε∞ of exact exchange, in one snapshot of PET-MAD's zero-point and 300 K vibrations. The channel's edges are HSE06's at r²SCAN's lattice, with the valence edge raised as spin–orbit coupling raises r²SCAN's. The code is our DFT code, but for the channel's lattice and spin–orbit shift and the glass's ε∞, which are VASP's.", "check_against_measurements": {"summary": "This method failed its check, against internal photoemission from one group on 12 channels and photoemission from seven groups on silicon. Between channels, a change in the insulator's conduction edge over the channel's valence edge was 0.68 eV off (root mean square), where 0.5 was allowed and predicting no change gives 0.70. A change of insulator was 0.69 eV off for electrons, against 0.64, and 0.87 for holes, against 0.92. Without silica, both were about twice as far off as predicting no change. Against internal photoemission, the conduction edges of insulators other than silica lay 0.5 eV too low on silicon, on average, and 0.5 eV too high on germanium. Barriers for holes were 0.7 eV too high on average, and Al₂O₃'s and HfO₂'s on silicon 0.9 to 2.3 eV too high. Nine of the alloy channels weren't compared, SiGe among them. The channel's gap, which the barrier for electrons subtracts, is unchecked, as are the density, the permittivity and the bonds.", "properties": {}}, "caveats": ["The potential feels no long-range field, and it sets where the ions near the interface end up, and so the interface's dipole. Melting eight pairs again in r²SCAN moved their mean barriers by up to 0.7 eV, and the standard errors leave that out.", "A stack has a gap if r²SCAN gives it over 0.3 eV at its one k-point. The others are averaged in, and the mean is unsound if they are the majority.", "By our own rule, a cell is partly crystallised if its cations' strongest Bragg peak is over half a perfect crystal's. Glassy ones have 0.15 to 0.4 of it, and some lie between.", "The hybrid's gaps of these glasses can miss those of real films by about 2 eV either way. Silica's is 9.9 eV against a measured 8.9 (Afanas'ev and Stesmans, 2000)."], "this_stack": {"electron_barrier_ev": 2.618, "hole_barrier_ev": 0.95, "r2scan_gap_at_one_k_point_ev": 1.538}, "mean_of_all_stacks": {"electron_barrier_ev": 2.353, "hole_barrier_ev": 1.218, "percent_with_a_gap": 90.0}, "partly_crystallised": false, "strongest_bragg_peak_of_the_cations": 0.17, "mean_atom_of_the_channel_faces": {"bonds_to_insulator_anions": 2.062, "bonds_to_insulator_cations": 0.188, "bonds_along_the_face": 0.0, "share_with_under_four_bonds": 0.188}, "largest_force_left_ev_angstrom": 0.438, "quench_ps": 13.8, "structure_from_learned_potential": {"lattice_angstrom": [[11.81, 0.0, 0.0], [0.0, 11.81, 0.0], [0.0, 0.0, 31.814]], "sites_fractional": [["In", 0.9871, 0.9991, 0.4558], ["In", 0.2469, 0.2156, 0.478], ["In", 0.0367, 0.5154, 0.4508], ["In", 0.2765, 0.7621, 0.4761], ["In", 0.5091, 0.9871, 0.4598], ["In", 0.7299, 0.2442, 0.4567], ["In", 0.4854, 0.4857, 0.4594], ["In", 0.7785, 0.7472, 0.4846], ["P", 0.1472, 0.358, 0.4201], ["P", 0.3757, 0.1208, 0.4209], ["P", 0.1309, 0.868, 0.4224], ["P", 0.3758, 0.6326, 0.4194], ["P", 0.6142, 0.3752, 0.4122], ["P", 0.87, 0.1311, 0.413], ["P", 0.6457, 0.8601, 0.4205], ["P", 0.8718, 0.6268, 0.4214], ["In", 0.0067, 0.2545, 0.3708], ["In", 0.2474, 0.9975, 0.3729], ["In", 1.0, 0.7507, 0.3729], ["In", 0.2556, 0.5023, 0.3718], ["In", 0.4911, 0.2435, 0.3697], ["In", 0.7462, 0.9943, 0.3705], ["In", 0.5065, 0.7528, 0.3726], ["In", 0.7513, 0.5037, 0.3714], ["P", 0.125, 0.125, 0.3248], ["P", 0.375, 0.375, 0.3248], ["P", 0.125, 0.625, 0.3248], ["P", 0.375, 0.875, 0.3248], ["P", 0.625, 0.125, 0.3248], ["P", 0.875, 0.375, 0.3248], ["P", 0.625, 0.625, 0.3248], ["P", 0.875, 0.875, 0.3248], ["In", 0.0, 0.0, 0.2784], ["In", 0.25, 0.25, 0.2784], ["In", 0.0, 0.5, 0.2784], ["In", 0.25, 0.75, 0.2784], ["In", 0.5, 0.0, 0.2784], ["In", 0.75, 0.25, 0.2784], ["In", 0.5, 0.5, 0.2784], ["In", 0.75, 0.75, 0.2784], ["P", 0.125, 0.375, 0.232], ["P", 0.375, 0.125, 0.232], ["P", 0.125, 0.875, 0.232], ["P", 0.375, 0.625, 0.232], ["P", 0.625, 0.375, 0.232], ["P", 0.875, 0.125, 0.232], ["P", 0.625, 0.875, 0.232], ["P", 0.875, 0.625, 0.232], ["In", 0.0, 0.25, 0.1856], ["In", 0.25, 0.0, 0.1856], ["In", 0.0, 0.75, 0.1856], ["In", 0.25, 0.5, 0.1856], ["In", 0.5, 0.25, 0.1856], ["In", 0.75, 0.0, 0.1856], ["In", 0.5, 0.75, 0.1856], ["In", 0.75, 0.5, 0.1856], ["P", 0.125, 0.125, 0.1392], ["P", 0.375, 0.375, 0.1392], ["P", 0.125, 0.625, 0.1392], ["P", 0.375, 0.875, 0.1392], ["P", 0.625, 0.125, 0.1392], ["P", 0.875, 0.375, 0.1392], ["P", 0.625, 0.625, 0.1392], ["P", 0.875, 0.875, 0.1392], ["In", 0.9956, 0.0036, 0.0927], ["In", 0.2486, 0.251, 0.0942], ["In", 0.9977, 0.506, 0.0915], ["In", 0.2557, 0.7434, 0.0935], ["In", 0.4974, 0.0026, 0.094], ["In", 0.7489, 0.2534, 0.0915], ["In", 0.5051, 0.494, 0.0927], ["In", 0.7594, 0.7463, 0.0913], ["P", 0.1257, 0.3748, 0.0492], ["P", 0.3841, 0.1407, 0.0452], ["P", 0.1317, 0.8766, 0.0513], ["P", 0.3706, 0.6092, 0.0457], ["P", 0.6375, 0.3863, 0.0421], ["P", 0.875, 0.1304, 0.0435], ["P", 0.6168, 0.8699, 0.049], ["P", 0.8932, 0.6391, 0.0402], ["In", 0.9935, 0.275, 0.998], ["In", 0.2605, 0.0027, 0.0098], ["In", 0.0385, 0.7629, 0.9927], ["In", 0.2516, 0.4776, 0.9945], ["In", 0.5033, 0.2726, 0.9952], ["In", 0.721, 0.0174, 0.0078], ["In", 0.5345, 0.6983, 0.0104], ["In", 0.7675, 0.5152, 0.9917], ["N", 0.4357, 0.9791, 0.736], ["Al", 0.7229, 0.1911, 0.7031], ["O", 0.4029, 0.4862, 0.8412], ["O", 0.0168, 0.0664, 0.76], ["O", 0.7195, 0.4857, 0.7969], ["Hf", 0.7073, 0.0501, 0.5424], ["O", 0.9018, 0.009, 0.5206], ["Hf", 0.1082, 0.5097, 0.6523], ["Hf", 0.2121, 0.7615, 0.6865], ["Hf", 0.0608, 0.6534, 0.5386], ["O", 0.1158, 0.0489, 0.8886], ["N", 0.7548, 0.2079, 0.9064], ["Hf", 0.0525, 0.0679, 0.5464], ["O", 0.3096, 0.2254, 0.9008], ["O", 0.9932, 0.3394, 0.8902], ["O", 0.9288, 0.5511, 0.647], ["Hf", 0.4563, 0.1623, 0.7518], ["O", 0.1697, 0.6432, 0.9735], ["Hf", 0.4732, 0.2449, 0.6474], ["Al", 0.0603, 0.3385, 0.747], ["Al", 0.1433, 0.9789, 0.6244], ["Al", 0.8084, 0.8551, 0.8191], ["O", 0.2528, 0.4168, 0.676], ["Hf", 0.7002, 0.3412, 0.6039], ["O", 0.1425, 0.3794, 0.9519], ["O", 0.3267, 0.5826, 0.9069], ["O", 0.139, 0.6332, 0.4818], ["O", 0.9439, 0.5497, 0.8363], ["Hf", 0.5226, 0.8481, 0.5477], ["O", 0.756, 0.1915, 0.5795], ["Hf", 0.8407, 0.8614, 0.9105], ["Al", 0.3605, 0.5108, 0.6498], ["O", 0.6872, 0.2827, 0.8148], ["O", 0.5458, 0.0206, 0.5572], ["Hf", 0.9698, 0.7219, 0.7255], ["O", 0.5999, 0.7674, 0.7379], ["O", 0.099, 0.5311, 0.5857], ["O", 0.7169, 0.4899, 0.6533], ["O", 0.5478, 0.7945, 0.8916], ["O", 0.4762, 0.6153, 0.6644], ["O", 0.0171, 0.9379, 0.5878], ["Hf", 0.5419, 0.4189, 0.8129], ["Hf", 0.8897, 0.1475, 0.6266], ["O", 0.8523, 0.3031, 0.6465], ["Al", 0.6669, 0.096, 0.926], ["O", 0.7868, 0.7011, 0.904], ["Al", 0.8354, 0.4711, 0.5238], ["O", 0.8375, 0.6001, 0.7275], ["Al", 0.0749, 0.0063, 0.9412], ["O", 0.5364, 0.9195, 0.8086], ["O", 0.2012, 0.3317, 0.5348], ["N", 0.3712, 0.2129, 0.7001], ["O", 0.7838, 0.3597, 0.4976], ["N", 0.0513, 0.0882, 0.6549], ["O", 0.2685, 0.0324, 0.6557], ["O", 0.2043, 0.0369, 0.5755], ["O", 0.4892, 0.0775, 0.6326], ["O", 0.2109, 0.7355, 0.5475], ["O", 0.2019, 0.392, 0.8728], ["O", 0.9874, 0.4878, 0.5169], ["Hf", 0.3086, 0.739, 0.5973], ["Hf", 0.7668, 0.5711, 0.8554], ["Hf", 0.0758, 0.427, 0.8311], ["N", 0.1049, 0.6285, 0.7088], ["O", 0.8446, 0.4328, 0.5783], ["N", 0.6424, 0.6319, 0.9687], ["Hf", 0.1359, 0.2282, 0.8973], ["Hf", 0.1936, 0.6071, 0.7669], ["O", 0.7336, 0.9669, 0.9434], ["Hf", 0.9752, 0.0044, 0.7065], ["O", 0.1539, 0.7637, 0.8886], ["O", 0.6014, 0.1297, 0.9753], ["O", 0.7729, 0.7109, 0.8103], ["Hf", 0.0333, 0.6912, 0.8469], ["O", 0.3708, 0.1771, 0.5285], ["N", 0.4551, 0.3343, 0.7703], ["N", 0.7075, 0.864, 0.5334], ["O", 0.3404, 0.5467, 0.7381], ["N", 0.9747, 0.8878, 0.9497], ["Hf", 0.3746, 0.3355, 0.5584], ["O", 0.4001, 0.8912, 0.5956], ["Hf", 0.413, 0.1358, 0.8621], ["Hf", 0.4525, 0.6744, 0.7253], ["O", 0.7323, 0.9127, 0.8613], ["Al", 0.0239, 0.449, 0.9304], ["O", 0.3956, 0.3874, 0.9605], ["O", 0.0349, 0.7198, 0.7826], ["O", 0.9924, 0.2055, 0.572], ["O", 0.591, 0.542, 0.7254], ["O", 0.931, 0.8349, 0.8533], ["O", 0.8029, 0.9906, 0.6013], ["N", 0.6002, 0.5816, 0.8726], ["Hf", 0.6931, 0.6357, 0.7613], ["O", 0.1886, 0.8365, 0.63], ["O", 0.2994, 0.7571, 0.751], ["O", 0.4718, 0.4093, 0.6679], ["O", 0.4656, 0.69, 0.5678], ["N", 0.1694, 0.2312, 0.733], ["O", 0.3824, 0.7981, 0.6796], ["O", 0.9399, 0.6962, 0.5839], ["Hf", 0.2213, 0.9158, 0.8712], ["Hf", 0.3573, 0.4071, 0.8957], ["Hf", 0.3078, 0.3688, 0.7359], ["O", 0.6464, 0.2556, 0.6605], ["Hf", 0.1627, 0.1176, 0.788], ["O", 0.3713, 0.9824, 0.8796], ["O", 0.7587, 0.768, 0.6175], ["O", 0.7722, 0.9224, 0.7729], ["Hf", 0.3571, 0.9106, 0.7907], ["O", 0.105, 0.3405, 0.6266], ["O", 0.6069, 0.9275, 0.6819], ["Hf", 0.6158, 0.9417, 0.7499], ["O", 0.6343, 0.5148, 0.5861], ["O", 0.0155, 0.4082, 0.7015], ["Hf", 0.7993, 0.5998, 0.6013], ["N", 0.1629, 0.4332, 0.7736], ["O", 0.6261, 0.1213, 0.7389], ["O", 0.0582, 0.5753, 0.9045], ["N", 0.8198, 0.0763, 0.6819], ["N", 0.4209, 0.8636, 0.4984], ["Al", 0.795, 0.3497, 0.7852], ["O", 0.8716, 0.8494, 0.6952], ["O", 0.7796, 0.3171, 0.7305], ["O", 0.2124, 0.9534, 0.9526], ["N", 0.5763, 0.0831, 0.8775], ["N", 0.355, 0.1162, 0.802], ["O", 0.9524, 0.7806, 0.5119], ["Hf", 0.3752, 0.0745, 0.5812], ["O", 0.6537, 0.1055, 0.4872], ["O", 0.5378, 0.3002, 0.5878], ["O", 0.7846, 0.4309, 0.8829], ["O", 0.3834, 0.4844, 0.5955], ["Hf", 0.4498, 0.6536, 0.8522], ["O", 0.5168, 0.6261, 0.7931], ["Al", 0.4997, 0.5422, 0.5643], ["O", 0.9474, 0.3507, 0.7874], ["Hf", 0.2087, 0.2072, 0.6646], ["Al", 0.8451, 0.3258, 0.9122], ["O", 0.1152, 0.2268, 0.8323], ["O", 0.1125, 0.1023, 0.4894], ["O", 0.1652, 0.5919, 0.8294], ["Al", 0.5788, 0.5088, 0.6727], ["N", 0.2494, 0.6265, 0.6433], ["N", 0.1975, 0.9522, 0.8102], ["Hf", 0.8772, 0.8498, 0.565], ["Hf", 0.063, 0.371, 0.567], ["Al", 0.5803, 0.9258, 0.863], ["N", 0.8954, 0.4024, 0.9621], ["O", 0.0793, 0.8597, 0.7079], ["Hf", 0.8561, 0.4398, 0.6882], ["Al", 0.1914, 0.6413, 0.9184], ["N", 0.4567, 0.4519, 0.5197], ["N", 0.3258, 0.2301, 0.6118], ["O", 0.7811, 0.6092, 0.5316], ["Hf", 0.7551, 0.9095, 0.6557], ["O", 0.3516, 0.7888, 0.8373], ["Hf", 0.4252, 0.962, 0.6729], ["Al", 0.6524, 0.2244, 0.8639], ["O", 0.0621, 0.1549, 0.9542], ["O", 0.5104, 0.3065, 0.8653], ["Al", 0.6327, 0.6828, 0.9151]]}, "structure_after_r2scan": {"lattice_angstrom": [[11.81, 0.0, 0.0], [0.0, 11.81, 0.0], [0.0, 0.0, 31.814]], "sites_fractional": [["In", 0.9774, 0.9903, 0.4565], ["In", 0.2352, 0.2133, 0.4773], ["In", 0.0262, 0.5122, 0.4524], ["In", 0.2669, 0.758, 0.4783], ["In", 0.5031, 0.9886, 0.4589], ["In", 0.7275, 0.2405, 0.455], ["In", 0.4831, 0.4853, 0.459], ["In", 0.764, 0.745, 0.484], ["P", 0.1407, 0.3585, 0.4204], ["P", 0.369, 0.1216, 0.4204], ["P", 0.1262, 0.8656, 0.4228], ["P", 0.3707, 0.6328, 0.4199], ["P", 0.611, 0.3737, 0.4115], ["P", 0.8677, 0.1262, 0.4123], ["P", 0.6409, 0.8597, 0.4201], ["P", 0.8666, 0.6268, 0.4209], ["In", 0.004, 0.2521, 0.3713], ["In", 0.2437, 0.9948, 0.3735], ["In", 0.9977, 0.7482, 0.3736], ["In", 0.2532, 0.5004, 0.3727], ["In", 0.4881, 0.241, 0.3698], ["In", 0.7436, 0.9917, 0.3704], ["In", 0.5032, 0.7502, 0.373], ["In", 0.7498, 0.5016, 0.3716], ["P", 0.125, 0.125, 0.3248], ["P", 0.375, 0.375, 0.3248], ["P", 0.125, 0.625, 0.3248], ["P", 0.375, 0.875, 0.3248], ["P", 0.625, 0.125, 0.3248], ["P", 0.875, 0.375, 0.3248], ["P", 0.625, 0.625, 0.3248], ["P", 0.875, 0.875, 0.3248], ["In", 0.0, 0.0, 0.2784], ["In", 0.25, 0.25, 0.2784], ["In", 0.0, 0.5, 0.2784], ["In", 0.25, 0.75, 0.2784], ["In", 0.5, 0.0, 0.2784], ["In", 0.75, 0.25, 0.2784], ["In", 0.5, 0.5, 0.2784], ["In", 0.75, 0.75, 0.2784], ["P", 0.125, 0.375, 0.232], ["P", 0.375, 0.125, 0.232], ["P", 0.125, 0.875, 0.232], ["P", 0.375, 0.625, 0.232], ["P", 0.625, 0.375, 0.232], ["P", 0.875, 0.125, 0.232], ["P", 0.625, 0.875, 0.232], ["P", 0.875, 0.625, 0.232], ["In", 0.0, 0.25, 0.1856], ["In", 0.25, 0.0, 0.1856], ["In", 0.0, 0.75, 0.1856], ["In", 0.25, 0.5, 0.1856], ["In", 0.5, 0.25, 0.1856], ["In", 0.75, 0.0, 0.1856], ["In", 0.5, 0.75, 0.1856], ["In", 0.75, 0.5, 0.1856], ["P", 0.125, 0.125, 0.1392], ["P", 0.375, 0.375, 0.1392], ["P", 0.125, 0.625, 0.1392], ["P", 0.375, 0.875, 0.1392], ["P", 0.625, 0.125, 0.1392], ["P", 0.875, 0.375, 0.1392], ["P", 0.625, 0.625, 0.1392], ["P", 0.875, 0.875, 0.1392], ["In", 0.9968, 0.0038, 0.0932], ["In", 0.246, 0.2527, 0.0932], ["In", 0.9966, 0.5065, 0.0908], ["In", 0.2517, 0.748, 0.0938], ["In", 0.4942, 0.0054, 0.0939], ["In", 0.7451, 0.2561, 0.0917], ["In", 0.5042, 0.4953, 0.0923], ["In", 0.7572, 0.7475, 0.0914], ["P", 0.1215, 0.3748, 0.0468], ["P", 0.3815, 0.1412, 0.0442], ["P", 0.1316, 0.8813, 0.0496], ["P", 0.3682, 0.6151, 0.0465], ["P", 0.6375, 0.3905, 0.0414], ["P", 0.8709, 0.1287, 0.0452], ["P", 0.6148, 0.8726, 0.0495], ["P", 0.8893, 0.6412, 0.0401], ["In", 0.9767, 0.2743, 0.9998], ["In", 0.2584, 0.0059, 0.0063], ["In", 0.0268, 0.7698, 0.9931], ["In", 0.2453, 0.4939, 0.9967], ["In", 0.4997, 0.2774, 0.996], ["In", 0.7181, 0.0179, 0.0078], ["In", 0.5313, 0.7047, 0.0104], ["In", 0.7649, 0.5205, 0.989], ["N", 0.4178, 0.9773, 0.7394], ["Al", 0.7051, 0.189, 0.7024], ["O", 0.3907, 0.4644, 0.8476], ["O", 0.9994, 0.0652, 0.7571], ["O", 0.7069, 0.48, 0.7983], ["Hf", 0.6931, 0.0494, 0.5412], ["O", 0.8875, 0.0092, 0.5183], ["Hf", 0.0862, 0.5078, 0.6515], ["Hf", 0.1817, 0.7634, 0.6843], ["Hf", 0.0501, 0.6546, 0.5395], ["O", 0.0789, 0.0523, 0.8869], ["N", 0.7457, 0.2177, 0.9066], ["Hf", 0.0374, 0.0697, 0.5448], ["O", 0.2848, 0.2219, 0.8996], ["O", 0.9796, 0.3476, 0.8899], ["O", 0.909, 0.5485, 0.6452], ["Hf", 0.4441, 0.1636, 0.7522], ["O", 0.1629, 0.6581, 0.9738], ["Hf", 0.4552, 0.2473, 0.6478], ["Al", 0.0447, 0.3359, 0.7441], ["Al", 0.1249, 0.9793, 0.6226], ["Al", 0.7967, 0.854, 0.8166], ["O", 0.2348, 0.4111, 0.6736], ["Hf", 0.6832, 0.3376, 0.6046], ["O", 0.1615, 0.4189, 0.9439], ["O", 0.3088, 0.5887, 0.9054], ["O", 0.1286, 0.6317, 0.4826], ["O", 0.9277, 0.5525, 0.8364], ["Hf", 0.5086, 0.8479, 0.5461], ["O", 0.7394, 0.1923, 0.5775], ["Hf", 0.8338, 0.8672, 0.9083], ["Al", 0.3355, 0.5083, 0.6468], ["O", 0.6797, 0.275, 0.8145], ["O", 0.5316, 0.0221, 0.5551], ["Hf", 0.9403, 0.7183, 0.7256], ["O", 0.5579, 0.7653, 0.7465], ["O", 0.0812, 0.5292, 0.5854], ["O", 0.705, 0.4847, 0.6518], ["O", 0.557, 0.825, 0.9029], ["O", 0.4455, 0.625, 0.6535], ["O", 0.0002, 0.939, 0.5856], ["Hf", 0.528, 0.4057, 0.8132], ["Hf", 0.8719, 0.1483, 0.625], ["O", 0.8349, 0.3017, 0.6451], ["Al", 0.6622, 0.1043, 0.9282], ["O", 0.779, 0.7085, 0.9037], ["Al", 0.8208, 0.4725, 0.5215], ["O", 0.8133, 0.5917, 0.7279], ["Al", 0.0564, 0.0184, 0.942], ["O", 0.5359, 0.9355, 0.8118], ["O", 0.1872, 0.3302, 0.5326], ["N", 0.3578, 0.2101, 0.7001], ["O", 0.7999, 0.3624, 0.4889], ["N", 0.0308, 0.0871, 0.6533], ["O", 0.2483, 0.0335, 0.6552], ["O", 0.1879, 0.0403, 0.5746], ["O", 0.472, 0.0774, 0.6328], ["O", 0.2023, 0.7333, 0.5487], ["O", 0.1793, 0.385, 0.8663], ["O", 0.9735, 0.4931, 0.5176], ["Hf", 0.2997, 0.7393, 0.6002], ["Hf", 0.7518, 0.5787, 0.8557], ["Hf", 0.058, 0.4306, 0.8264], ["N", 0.0746, 0.6274, 0.7067], ["O", 0.8134, 0.4339, 0.5753], ["N", 0.64, 0.6384, 0.9691], ["Hf", 0.1121, 0.2265, 0.8907], ["Hf", 0.1746, 0.6085, 0.7624], ["O", 0.7366, 0.9782, 0.9436], ["Hf", 0.9516, 0.0016, 0.7045], ["O", 0.1486, 0.7683, 0.8847], ["O", 0.601, 0.1353, 0.9782], ["O", 0.7509, 0.7121, 0.8069], ["Hf", 0.0229, 0.6919, 0.8453], ["O", 0.357, 0.1747, 0.5272], ["N", 0.4421, 0.335, 0.768], ["N", 0.6921, 0.8646, 0.531], ["O", 0.3261, 0.5458, 0.7339], ["N", 0.9668, 0.892, 0.9489], ["Hf", 0.3624, 0.3326, 0.5572], ["O", 0.3841, 0.8933, 0.592], ["Hf", 0.402, 0.1406, 0.8635], ["Hf", 0.426, 0.6816, 0.7156], ["O", 0.7319, 0.9245, 0.8589], ["Al", 0.0203, 0.4577, 0.9289], ["O", 0.387, 0.3852, 0.9619], ["O", 0.0157, 0.7176, 0.7809], ["O", 0.975, 0.2073, 0.5691], ["O", 0.574, 0.571, 0.7114], ["O", 0.9206, 0.8338, 0.8505], ["O", 0.7848, 0.9899, 0.5995], ["N", 0.5863, 0.6046, 0.873], ["Hf", 0.6574, 0.6247, 0.762], ["O", 0.1693, 0.8377, 0.6269], ["O", 0.27, 0.7477, 0.7416], ["O", 0.4552, 0.417, 0.6635], ["O", 0.4465, 0.6916, 0.5638], ["N", 0.1551, 0.2301, 0.7306], ["O", 0.3566, 0.8073, 0.6734], ["O", 0.9197, 0.694, 0.5817], ["Hf", 0.1926, 0.9296, 0.8724], ["Hf", 0.3166, 0.4102, 0.9021], ["Hf", 0.2935, 0.3694, 0.7339], ["O", 0.6282, 0.2525, 0.6601], ["Hf", 0.1448, 0.1132, 0.7843], ["O", 0.3527, 0.9752, 0.8703], ["O", 0.7369, 0.7672, 0.6152], ["O", 0.7621, 0.9183, 0.7692], ["Hf", 0.3553, 0.9253, 0.7987], ["O", 0.0879, 0.336, 0.6245], ["O", 0.5847, 0.9177, 0.6833], ["Hf", 0.6001, 0.9371, 0.7514], ["O", 0.6014, 0.5253, 0.5935], ["O", 0.9969, 0.4028, 0.6989], ["Hf", 0.7811, 0.599, 0.6012], ["N", 0.1465, 0.4333, 0.7695], ["O", 0.6104, 0.1173, 0.7379], ["O", 0.0429, 0.5899, 0.9048], ["N", 0.7986, 0.0748, 0.6795], ["N", 0.4138, 0.8623, 0.4951], ["Al", 0.7805, 0.3465, 0.7839], ["O", 0.8456, 0.8443, 0.6913], ["O", 0.7612, 0.3146, 0.7295], ["O", 0.2006, 0.9749, 0.948], ["N", 0.565, 0.0846, 0.8822], ["N", 0.3444, 0.1213, 0.8035], ["O", 0.938, 0.781, 0.5106], ["Hf", 0.3602, 0.0732, 0.5807], ["O", 0.644, 0.1059, 0.4851], ["O", 0.5218, 0.301, 0.5866], ["O", 0.7695, 0.4545, 0.8931], ["O", 0.3556, 0.4854, 0.5918], ["Hf", 0.4301, 0.6319, 0.8507], ["O", 0.5087, 0.5789, 0.7939], ["Al", 0.4759, 0.5444, 0.5636], ["O", 0.9321, 0.3517, 0.7847], ["Hf", 0.1877, 0.2077, 0.6629], ["Al", 0.8337, 0.337, 0.9137], ["O", 0.0902, 0.2188, 0.8276], ["O", 0.1013, 0.0991, 0.4881], ["O", 0.1501, 0.5905, 0.8258], ["Al", 0.5593, 0.5244, 0.6584], ["N", 0.2245, 0.6255, 0.644], ["N", 0.1827, 0.9527, 0.8106], ["Hf", 0.8604, 0.8501, 0.5642], ["Hf", 0.0505, 0.3689, 0.5651], ["Al", 0.5813, 0.9344, 0.8663], ["N", 0.898, 0.4062, 0.9632], ["O", 0.0502, 0.8575, 0.7064], ["Hf", 0.8366, 0.4417, 0.6891], ["Al", 0.1774, 0.6521, 0.9189], ["N", 0.4489, 0.4499, 0.5188], ["N", 0.3109, 0.2307, 0.6107], ["O", 0.7548, 0.6055, 0.5286], ["Hf", 0.7309, 0.9097, 0.654], ["O", 0.3645, 0.7698, 0.8257], ["Hf", 0.4043, 0.9703, 0.6757], ["Al", 0.6425, 0.2202, 0.8641], ["O", 0.0474, 0.1686, 0.9521], ["O", 0.5044, 0.2905, 0.8633], ["Al", 0.624, 0.6989, 0.9166]]}, "definitions": "The barrier for holes is the channel's valence edge less the insulator's, and that for electrons is the insulator's conduction edge less the channel's. By our own rule, the glass's valence edge passes over one filled level for every 20 anions, which in oxides usually puts it 0.2 to 0.7 eV under the highest, and with nitrogen can put it further. Its conduction edge passes over up to as many empty levels that are spread over fewer than ten atoms.", "run_times": ["r²SCAN and HSE06 on the channel's crystal in our DFT code (8 atoms): 28 s on 16 vCPUs (AMD EPYC).", "melt, quench and vibrations of the glass with PET-MAD, 6 runs (107 atoms): 1,385 to 3,462 s each on 4 vCPUs (AMD EPYC, Intel Xeon).", "r²SCAN relaxation of the glass in our DFT code, 6 runs (107 atoms): 176 to 462 s each on 16 vCPUs (AMD EPYC, Intel Xeon).", "levels of the glass in our DFT code, once with HSE06 and twice with dielectric-dependent PBE0, 6 runs (107 atoms): 370 to 725 s each on 16 vCPUs (AMD EPYC, Intel Xeon).", "melt and quench of the insulator on the channel with PET-MAD, 10 runs (249 atoms): 1,075 to 2,695 s each on 16 vCPUs (AMD EPYC, Intel Xeon).", "r²SCAN relaxation of the stack in our DFT code, 10 runs (249 atoms): 349 to 928 s each on 16 vCPUs (AMD EPYC, Intel Xeon)."]}